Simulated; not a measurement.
{"formula": "Pd8SbTe2", "space_group": "C2/m", "property": "electric field gradients and quadrupole couplings", "method": {"name": "r²SCAN", "program": "our DFT code", "known_error": "In our tests on 74 crystals, 83 quadrupole couplings of various elements lay typically 10% from the measured ones, and within 25% four times in five, though small ones can be far off."}, "notes": ["The gradients are for atoms at rest. Vzz is the tensor's principal value of largest size. A coupling is the size of eQVzz/h, for the isotope's tabulated quadrupole moment Q (Stone, IAEA, INDC(NDS)-0833, 2021). A site's number counts its element's sites in the structure's order.", "Spin–orbit coupling is left out, which can move the gradients at and beside Sb and Te. In our tests it moved some heavy elements' by next to nothing, and Bi's in Bi₂Se₃ by over half."], "caution": "Some of these results are doubtful; see the notes after them.", "structure": {"cell": {"a": 15.19, "b": 4.176, "c": 6.263, "beta": 107.67}, "sites": [["Pd", "4i", 0.0856, 0, 0.4472], ["Pd", "4i", 0.1767, 0, 0.9274], ["Pd", "4i", 0.3562, 0, 0.7974], ["Pd", "4i", 0.4644, 0, 0.2533], ["Sb", "2a", 0, 0, 0], ["Te", "4i", 0.3067, 0, 0.3401]], "relaxed_in": "r²SCAN", "starting_structure": "a calculated one from the Alexandria database"}, "values": {"sites": {"Pd1": {"Vzz_1e21_V_per_m2": 3.96, "asymmetry": 0.59, "isotope": "105Pd", "quadrupole_coupling_size_MHz": 63.2, "highest_NQR_line_MHz": 17.9}, "Pd2": {"Vzz_1e21_V_per_m2": 2.98, "asymmetry": 0.57, "isotope": "105Pd", "quadrupole_coupling_size_MHz": 47.6, "highest_NQR_line_MHz": 13.5}, "Pd3": {"Vzz_1e21_V_per_m2": 3.02, "asymmetry": 0.67, "isotope": "105Pd", "quadrupole_coupling_size_MHz": 48.2, "highest_NQR_line_MHz": 13.5}, "Pd4": {"Vzz_1e21_V_per_m2": -3.91, "asymmetry": 0.95, "isotope": "105Pd", "quadrupole_coupling_size_MHz": 62.4, "highest_NQR_line_MHz": 16.6}, "Sb": {"Vzz_1e21_V_per_m2": -5.91, "asymmetry": 0.78, "Vzz_axis": "towards a neighbouring Pd", "isotope": "121Sb", "quadrupole_coupling_size_MHz": 77.6, "highest_NQR_line_MHz": 21.3}, "Te": {"Vzz_1e21_V_per_m2": -6.43, "asymmetry": 0.15}}}, "ground_state": {"method": "r²SCAN", "program": "our DFT code", "energy_above_hull_meV_per_atom": 32, "magnetic_order": "none"}, "notes_on_the_results": {"notes": ["By Löwdin's projections, Sb's p orbital along the axis of Vzz holds 1.07 electrons, and the two across it 1.06 each on average. These counts move charge from anions to cations, so they compare only between sites with like neighbours, and to about 0.03 electron. In our tests an imbalance of under 0.2 electron followed the gradient poorly.", "The gradient at Pd1, Pd2, Pd3 and Pd4 is what is left of large parts that cancel. In our repeats of gradients over 0.3 × 10²¹ V/m² that passed our other checks, our DFT code's and VASP's sizes differed by over a quarter at 3 of 36 sites of Pd and 12 of 55 of Pt.", "At Pd1, Pd2, Pd3, Pd4 and Te, a coarser mesh of k-points may change the gradient by up to a quarter, or by 0.04 × 10²¹ V/m² where it is small.", "Where the asymmetry is near 1, Vzz's sign and axis say little."]}, "run_times": {"this_property": ["Our DFT code, r²SCAN single point with electric field gradients, 2 runs (11 atoms): 16 s (512 k-points) and 29 s (1,080 k-points) on 16 vCPUs (AMD EPYC).", "Our DFT code, r²SCAN single point (11 atoms, 512 k-points): 28 s on 16 vCPUs (AMD EPYC).", "Together these used 19 vCPU-minutes."]}}